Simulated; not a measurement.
{"formula": "Y3AlTe6", "space_group": "Cmc2_1", "property": "effective masses", "method": {"name": "r²SCAN+rVV10 without spin–orbit coupling or phonons, as the bare bands' conductivity masses, averaged over each edge's carriers at 300 K", "program": "The DFT code and BoltzTraP2 26.3.1", "known_error": "In our tests against HSE06 with spin–orbit coupling, r²SCAN's mean masses were 8% off for the electrons of 12 semiconductors and 13% off for the holes of nine, which were mostly too light."}, "notes": ["A carrier's mass is the harmonic mean over directions.", "The distance to the next band is the least at one k-point, among the states within 0.1 eV of the edge.", "Spin–orbit coupling on its heavy atoms can change the masses markedly.", "Coordinates of k are in the reciprocal axes of the conventional cell.", "The remaining notes are on the crystal's structure and ground state.", "The gap in r²SCAN+rVV10 is typically 20 to 30% too narrow, by our tests.", "With spin–orbit coupling a gap in r²SCAN+rVV10 is usually too narrow, so it needn't be nearer the real one than the gap without."], "caution": "Some of these results are doubtful; see the notes after them.", "structure": {"cell": {"a": 12.063, "b": 14.838, "c": 7.194}, "sites": [["Y", "4a", 0, 0.0947, 0], ["Y", "8b", 0.1806, 0.4031, 0.1102], ["Al", "4a", 0, 0.2943, 0.6467], ["Te", "4a", 0, 0.2791, 0.2856], ["Te", "4a", 0, 0.4589, 0.791], ["Te", "8b", 0.164, 0.0387, 0.3029], ["Te", "8b", 0.1698, 0.2303, 0.8287]], "relaxed_in": "r²SCAN+rVV10", "starting_structure": "a calculated one from the Alexandria database"}, "values": {"electron_mass_mₑ": 0.54, "electron_masses_by_direction_mₑ": {"along a": 0.25, "along b": 1.1, "along c": 1.5}, "electron_density_of_states_mass_mₑ": 0.85, "effective_density_of_conduction_states_at_300_K_per_cm3": 2e+19, "conduction_bottom_at": "zone-boundary point k = (0, 1, 0)", "distance_to_the_next_conduction_band_eV": 0.09, "hole_mass_mₑ": 0.55, "hole_masses_by_direction_mₑ": {"along a": 0.23, "along c": 0.98, "along b": 9.4}, "hole_density_of_states_mass_mₑ": 1.5, "effective_density_of_valence_states_at_300_K_per_cm3": 4.5e+19, "valence_top_at": "zone-boundary point k = (0, 1, 0)", "distance_to_the_next_valence_band_eV": 0.11}, "ground_state": {"method": "r²SCAN+rVV10", "program": "dft", "energy_above_hull_meV_per_atom": 42, "magnetic_order": "none"}, "notes_on_the_results": {"notes": ["With spin–orbit coupling the valence top is at Γ, so the holes' masses may differ from these.", "The remaining notes are on the crystal's structure and ground state.", "The ground state's band edges weren't searched for again with spin–orbit coupling, so its gap with that may be too wide."]}, "run_times": {"this_property": ["r²SCAN+rVV10 single point with band energies, 6 runs (20 atoms, 16 k-points): from 19 s (bands at 24 k-points) to 2.9 min (bands at 320 k-points) on 16 vCPUs (AMD EPYC), summing to 10 min.", "BoltzTraP2, band interpolation and Boltzmann transport (20 atoms, 8 bands, 637 irreducible k-points): 9 s on 4 vCPUs (AMD EPYC).", "Together these used 2.7 vCPU-hours."]}}